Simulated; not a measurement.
{"formula": "Li3SbO4", "space_group": "P2/c", "property": "Mössbauer parameters", "of": {"nucleus": "121Sb"}, "method": {"name": "r²SCAN", "program": "dft", "known_error": "In our tests its isomer shifts missed 16 measured ones by 0.5 mm/s on average, and its quadrupole couplings missed 83 measured ones of various elements, three of them Sb's, by 10% in the median."}, "notes": ["The parameters are for atoms at rest. Velocities are for the γ ray of 37.13 keV. The coupling is eQVzz, for the ground level's tabulated quadrupole moment Q of −543 mb (Stone, IAEA, INDC(NDS)-0833, 2021).", "The isomer shift is against InSb, from the density at the nucleus by a straight line that is fitted to the measured shifts of 16 sites. In our tests that line put InSb itself at +0.47 mm/s, and not at zero. How well it ranks similar crystals hasn't been tested.", "Spin–orbit coupling is left out, which can move the gradients at and beside Sb. In our tests it moved some heavy elements' by next to nothing, and Bi's in Bi₂Se₃ by over half.", "The remaining notes are on the crystal's structure and ground state.", "The gap in r²SCAN is typically 20 to 30% too narrow, by our tests."], "values": {"sites": {"Sb": {"isomer_shift_mm_per_s": 7.87, "quadrupole_coupling_mm_per_s": -2.84, "Vzz_1e21_V_per_m2": 6.47, "asymmetry": 0.43, "Vzz_axis": "towards a neighbouring O"}}}, "structure": {"cell": {"a": 5.113, "b": 6.079, "c": 5.113, "beta": 108.54}, "sites": [["Li", "2e", 0, 0.0709, 0.25], ["Li", "2e", 0, 0.6469, 0.25], ["Li", "2f", 0.5, 0.8891, 0.25], ["Sb", "2f", 0.5, 0.3555, 0.25], ["O", "4g", 0.255, 0.1386, 0.0227], ["O", "4g", 0.2762, 0.3977, 0.5061]], "relaxed_in": "r²SCAN", "starting_structure": "a measured one from the Crystallography Open Database"}, "ground_state": {"method": "r²SCAN", "program": "dft", "energy_above_hull_meV_per_atom": 0, "magnetic_order": "none"}, "notes_on_the_results": {"notes": ["By Löwdin's projections, Sb's valence shell holds 0.99 s and 1.85 p electrons, of which the p orbital along the axis of Vzz holds 0.61 electrons, and the two across it 0.62 each on average. These counts move charge from anions to cations, so they compare only between sites with like neighbours, and to about 0.03 electron. In our tests an imbalance of under 0.2 electron followed the gradient poorly. In a few test crystals an s electron was worth about −19 mm/s of shift, and a p electron +1."]}, "run_times": {"this_property": ["r²SCAN single point with electric field gradients (16 atoms, 280 k-points): 5 s on 16 vCPUs (AMD EPYC).", "r²SCAN single point (16 atoms, 280 k-points): 8 s on 16 vCPUs (AMD EPYC).", "Together these used 3.5 vCPU-minutes."]}}